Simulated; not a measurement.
{"formula": "CeCo3B2", "space_group": "P6/mmm", "property": "sound speeds, the Debye temperature, and rough estimates of the thermal conductivity", "method": {"name": "Christoffel's equation for sound, starting from the crystal as relaxed in BLYP", "program": "dft", "run_in": "BLYP", "by_quantity": ["Debye temperature, longitudinal speed of sound, transverse speed of sound: BLYP, from the elastic constants"], "in_general": "The elastic constants, from strained cells in the ground state's own method, give the speeds and the Debye temperature. Cahill's model gives the conductivity of a glass, and Slack's formula a rough one for the crystal, with no scattering calculated and the anharmonicity guessed from Poisson's ratio. In our test on 51 measured crystals, with r²SCAN's elastic constants, Slack's was typically off by a factor of 2.6, either way. The ground state's own program gives the stresses. Our own scripts fit the elastic constants to them, and apply the published formulas."}, "values": {"longitudinal_sound_speed_of_a_polycrystal_in_km/s": 6.22, "shear_sound_speed_of_a_polycrystal_in_km/s": 3.43, "Debye_mean_of_the_sound_speeds_in_km/s": 3.81, "highest_sound_speed_in_any_direction_in_km/s": 6.43, "lowest_sound_speed_in_any_direction_in_km/s": 3.18, "acoustic_impedance_of_a_polycrystal_in_MRayl": 50.4, "Debye_temperature_from_the_elastic_constants_in_K": 502, "least_lattice_thermal_conductivity_at_300_K_by_Cahill's_model_in_W/(m_K)": 1.19, "lattice_thermal_conductivity_at_300_K_by_Slack's_formula_in_W/(m_K)": null}, "structure": {"cell": {"a": 5.119, "c": 3.059}, "sites": [["Ce", "1a", 0, 0, 0], ["Co", "3g", 0.5, 0, 0.5], ["B", "2c", "1/3", "2/3", 0]], "relaxed_in": "BLYP", "starting_structure": "a measured one from the Crystallography Open Database"}, "notes_on_the_results": {"notes": ["Sound, from the elastic constants by the DFT code's BLYP: in a polycrystal 6.22 km/s lengthwise and 3.43 in shear, from a bulk modulus of 187 GPa, a shear modulus of 95.5 GPa and a density of 8.10 g/cm³. Its acoustic impedance is 50.4 MRayl.", "The three waves' speeds in km/s are 6.43, 3.87 and 3.29 along a; 5.80, 3.29 and 3.29 along c. Over all directions they range from 3.18 to 6.43.", "Debye temperature: 502 K, from a mean speed of 3.81 km/s, which is over the single crystal's directions and weights the slowest waves most.", "Cahill's model gives 1.19 W/(m K) at 300 K for the conductivity that its lattice would have as a glass, which is roughly the least that it could have.", "In BLYP it is a metal, whose electrons carry and scatter heat, so Slack's estimate is left out."]}, "run_times": {"this_calculation": ["BLYP relaxation in a fixed cell for the elastic constants, 4 runs (6 atoms, 3,718 k-points): from 4 s (1 step) to 36 s (3 steps) on 16 vCPUs (AMD EPYC), summing to 80 s."]}}